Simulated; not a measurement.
{"formula": "V2MnRh9", "space_group": "P4/mmm", "property": "magnetocrystalline anisotropy and orbital moments", "method": {"name": "r²SCAN with spin–orbit coupling, in the projected form, by second variation, summed by tetrahedra", "program": "dft", "known_error": "On 20 ferromagnetic metals in our tests, given their measured structures and orders, it had the measured easy direction for 16 and the anisotropy constant within a factor of two for 10, but another order can reverse its sign. r²SCAN has no unique form for spins that can tilt. On 60 random magnets with small cells, in the DFT code but with smearing, older PAW data and coarser k-meshes, the spin–orbit part in its multicollinear form, which we trust less, differed from the projected form's by a median of 21%, and had the other sign for 6. In the projected form, second variation came within 10% of self-consistent runs for 56 of the 58 of those that had both."}, "notes": ["In the calculated order, spins are parallel out to 10.70 Å, and opposed in 1/3 of the Mn–Mn pairs at 11.35 Å and in half at 11.97 Å. The real crystal's pattern can be another.", "The anisotropy is for 0 K, and includes the dipolar energy. We haven't tested the orbital moments against measurements.", "An element's sites are numbered as they come in the structure.", "The remaining notes are on the crystal's structure and ground state.", "r²SCAN can give a metal moments that are too large, or that the real one lacks, and can choose the wrong order."], "caution": "The crystal's structure or ground state is in some doubt; see the notes after the results.", "values": {"anisotropy_constant_MJ_per_m3": -0.13, "anisotropy_energy_meV_per_magnetic_atom": -0.14, "easy_plane_at_right_angles_to": "c", "direction_is_clear_of_the_k_point_error": true, "orbital_moments_μB": {"spins along c": {"Mn": 0.019, "Rh1": 0.031, "Rh4": 0.006}, "spins along a": {"Mn": 0.02, "Rh1": 0.021, "Rh4": 0.009}}}, "structure": {"cell": {"a": 3.784, "c": 11.354}, "sites": [["V", "2g", 0, 0, 0.3298], ["Mn", "1a", 0, 0, 0], ["Rh", "1c", 0.5, 0.5, 0], ["Rh", "2e", 0, 0.5, 0.5], ["Rh", "2h", 0.5, 0.5, 0.3358], ["Rh", "4i", 0, 0.5, 0.1726]], "relaxed_in": "r²SCAN", "starting_structure": "a calculated one from the Alexandria database"}, "ground_state": {"method": "r²SCAN", "program": "dft", "energy_above_hull_meV_per_atom": 0, "magnetic_order": "antiferromagnetic", "kind_of_order_is_decided_in_this_method": false}, "notes_on_the_results": {"notes": ["Spin–orbit coupling is added to the collinear state by second variation. In r²SCAN the spin moments within atomic spheres are Mn ±3.81, Rh1 ±0.06 μB.", "The spins lie in the plane at right angles to c. Along c they cost 0.135 meV per magnetic atom more, so K = −0.133 MJ/m³, to within about 0.021 from the k-points and how they are summed.", "In meV per magnetic atom, the energy along a less that along c is made of −0.027 from spin–orbit coupling in second variation with smearing, −0.020 from removing the smearing and −0.089 from the dipolar fields between the atoms (without a sample's shape). Half the change in each element's spin–orbit energy is V +0.005, Mn +0.023, Rh −0.056. That splits what two elements cause together equally between them, and would add up to the first part if second order were exact. The shares leave out what removing the smearing adds, so they are at best a rough guide to which element causes the anisotropy.", "Orbital moments are means over a site's atoms, projected on orthogonalised (Löwdin) atomic orbitals, in second variation, and positive where parallel to the atom's spin.", "The dipolar part is summed over the spin density of the run without spin–orbit coupling. It leaves out each atom's field on itself, taking an atom to be all the points that lie nearest to it.", "In its projected form, r²SCAN sees the spin density only along the direction that is being tested, so a tilt of the spins away from that direction has no exchange field.", "The finest k-mesh has 4,374 points. The directions' energies are summed on it by tetrahedra, which have no smearing but converge more slowly with the k-mesh. The density, the spin and orbital moments and the elements' shares have a Gaussian smearing of 0.1 eV. The PAW data and the cutoff, of 528 eV, are the defaults of the DFT code.", "The remaining notes are on the crystal's structure and ground state.", "The magnetic order is undecided, since the lowest states are too close to rank with confidence."]}, "run_times": {"this_property": ["r²SCAN single point (24 atoms, 162 k-points, spin-polarised): 26 s on 8 vCPUs (Intel Xeon).", "NumPy and SciPy, dipolar sum over the spin density: 7 s on 8 vCPUs (Intel Xeon).", "r²SCAN single point with force-theorem magnetic anisotropy, continued from the converged state, 3 runs (24 atoms, 162 k-points, spin-polarised): from 1.8 min to 14 min (4,374-point k-mesh for the non-self-consistent bands) on 8 vCPUs (Intel Xeon), summing to 21 min.", "Together these used 2.9 vCPU-hours."]}}